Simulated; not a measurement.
{"formula": "HgTeO3", "space_group": "P-1", "property": "effective masses", "method": {"name": "r²SCAN without spin–orbit coupling or phonons, as the bare bands' conductivity masses, averaged over each edge's carriers at 300 K", "program": "The DFT code and BoltzTraP2 26.3.1", "known_error": "In our tests against HSE06 with spin–orbit coupling, r²SCAN's mean masses were 8% off for the electrons of 12 semiconductors and 13% off for the holes of nine, which were mostly too light."}, "notes": ["A carrier's mass is the harmonic mean over directions.", "The distance to the next band is the least at one k-point, among the states within 0.1 eV of the edge.", "Spin–orbit coupling on its heavy atoms can change the masses markedly.", "Coordinates of k are in the reciprocal axes of the conventional cell.", "The remaining notes are on the crystal's structure and ground state.", "The gap in r²SCAN is typically 20 to 30% too narrow, by our tests."], "caution": "The crystal's structure or ground state is in some doubt; see the notes after the results.", "values": {"electron_mass_mₑ": 1.0, "electron_masses_by_direction_mₑ": {"at 23° from the normal to the bc plane": 0.78, "at 19° from b": 0.94, "at 12° from c": 1.9}, "electron_density_of_states_mass_mₑ": 1.6, "effective_density_of_conduction_states_at_300_K_per_cm3": 5.3e+19, "conduction_bottom_at": "near k = (−0.18, 0.38, 0.04)", "distance_to_the_next_conduction_band_eV": 0.26, "hole_mass_mₑ": 1.9, "hole_masses_by_direction_mₑ": {"at 8° from [101]": 0.92, "at 4° from [10−1]": 2.0, "normal to the ac plane": 42}, "hole_density_of_states_mass_mₑ": 3.2, "effective_density_of_valence_states_at_300_K_per_cm3": 1.4e+20, "valence_top_at": "zone-boundary point k = (0.5, 0, 0)", "distance_to_the_next_valence_band_eV": 0.08}, "structure": {"cell": {"a": 6.229, "b": 7.403, "c": 7.597, "alpha": 93.35, "beta": 114.26, "gamma": 92.45}, "sites": [["Hg", "2i", 0.0497, 0.2213, 0.3432], ["Hg", "2i", 0.4324, 0.5615, 0.7324], ["Te", "2i", 0.0046, 0.3474, 0.8238], ["Te", "2i", 0.471, 0.0226, 0.7413], ["O", "2i", 0.2009, 0.5097, 0.362], ["O", "2i", 0.2023, 0.5449, 0.9841], ["O", "2i", 0.2207, 0.3228, 0.6954], ["O", "2i", 0.2523, 0.9598, 0.4854], ["O", "2i", 0.2655, 0.9448, 0.8521], ["O", "2i", 0.3652, 0.1966, 0.2215]], "relaxed_in": "r²SCAN", "starting_structure": "a calculated one from the Materials Project"}, "ground_state": {"method": "r²SCAN", "program": "dft", "energy_above_hull_meV_per_atom": 12, "magnetic_order": "none"}, "notes_on_the_results": {"notes": ["The remaining notes are on the crystal's structure and ground state.", "Only estimates put some other structures of this formula higher, so one may still be lower. They rest partly on a stored DFT result in the DFT code's r²SCAN+rVV10, shifted by a fit to the scale of the DFT code's r²SCAN, and partly on a structure that a learned potential relaxed, and DFT didn't."]}, "run_times": {"this_property": ["r²SCAN single point with band energies, 5 runs (20 atoms, 36 k-points): from 17 s (bands at 91 k-points) to 32 s (bands at 282 k-points) on 16 vCPUs (AMD EPYC), summing to 2.1 min.", "r²SCAN single point with band energies (20 atoms, 36 k-points, bands at 1 k-point): 14 s on 4 vCPUs (AMD EPYC).", "BoltzTraP2, band interpolation and Boltzmann transport (20 atoms, 6 bands, 584 irreducible k-points): 8 s on 4 vCPUs (Intel Xeon).", "Together these used 36 vCPU-minutes."]}}